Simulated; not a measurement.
{"formula": "Li2TlPSe4", "space_group": "I-42m", "property": "orbital make-up of the electronic states", "method": {"name": "r²SCAN+rVV10, with Löwdin's projections of the states", "program": "our DFT code", "known_error": "In our tests on 61 crystals, our DFT code and VASP agreed within 0.05 eV on a centre and 1 point on a share nine times in ten, but another choice of orbitals often changes a share by 10 to 60% of itself, and typically moves a centre by 0.1 eV, or by 0.3 for an early metal's d and 0.7 for a metal's p."}, "notes": ["Our DFT code projects the states on free atoms' orbitals, made orthogonal by Löwdin's method, and our own script averages over energy, so counts and shares are approximate.", "A shell's centre is the mean energy of the middle 80% of its filled states, over all its element's atoms, and its marks are the means around their 10% and 90% points. Its count includes its share of the bonds, so a formally empty shell has one too.", "Energies are from the valence-band top, and states are counted down to −17 eV. A shell may have gaps between its marks, so its centre is a mean and needn't be a level. Weight in a distant band can pull a mark far out, and the centre too.", "The shares of the highest filled and the lowest empty state are means over any states that are degenerate with them. Those within 0.3 eV can differ, since a flatter band nearby can outweigh that state.", "The rest of the states lies in shells that aren't named, such as most elements' outer s, or in no orbital, as between the atoms. Most metals' empty p shells aren't projected on, so their neighbours' counts and shares take in part of that weight.", "These states are calculated without spin–orbit coupling, which would split Se 4p and Tl 6p.", "The remaining notes are on the crystal's structure and ground state.", "The gap in r²SCAN+rVV10 is typically 20 to 30% too narrow, by our tests."], "values": {"filled_shells": {"Tl 6s": {"electrons_per_atom": 1.9, "centre_eV": -4.15, "lower_mark_eV": -5.9, "upper_mark_eV": -0.6}, "Tl 6p": {"electrons_per_atom": 1.1, "centre_eV": null, "lower_mark_eV": null, "upper_mark_eV": -1.2}, "P 3p": {"electrons_per_atom": 2.9, "centre_eV": null, "lower_mark_eV": null, "upper_mark_eV": -4.0}, "Se 4p": {"electrons_per_atom": 4.6, "centre_eV": -2.43, "lower_mark_eV": -5.7, "upper_mark_eV": -0.8}}, "shares_within_0.3_eV_of_the_valence_band_top_percent": {"Se 4p": 77, "Tl 6s": 18, "Tl 6p": 1, "the rest": 2}, "shares_within_0.3_eV_of_the_conduction_band_bottom_percent": {"Se 4p": 57, "Tl 6p": 3, "Tl 6s": 3, "P 3p": 1, "the rest": 37}, "shares_of_the_highest_filled_state_percent": {"Se 4p": 81, "Tl 6s": 18, "the rest": 1}, "shares_of_the_lowest_empty_state_percent": {"Se 4p": 57, "Tl 6s": 6, "the rest": 37}}, "structure": {"cell": {"a": 6.859, "c": 8.232}, "sites": [["Li", "4d", 0, 0.5, 0.25], ["Tl", "2a", 0, 0, 0], ["P", "2b", 0, 0, 0.5], ["Se", "8i", 0.1898, 0.1898, 0.3504]], "relaxed_in": "r²SCAN+rVV10", "starting_structure": "a calculated one from the Alexandria database"}, "ground_state": {"method": "r²SCAN+rVV10", "program": "our DFT code", "energy_above_hull_meV_per_atom": 6, "magnetic_order": "none"}, "notes_on_the_results": {"notes": ["Part of Tl 6p lies far down, among the s bands, which pull its lower mark down to −13.4 eV, and can pull its centre too, which comes out at −4.06 eV, so neither is given as a value.", "Part of P 3p lies far down, among the s bands, which pull its lower mark down to −13.1 eV, and can pull its centre too, which comes out at −6.74 eV, so neither is given as a value."]}, "run_times": {"this_property": ["Our DFT code, r²SCAN+rVV10 single point with density of states (8 atoms, 5×5×5 k-mesh, 12×12×12 k-mesh for the density of states): 20 s on 16 vCPUs (Intel Xeon)."]}}